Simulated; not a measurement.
{"formula": "MnAsSe", "space_group": "P2_1/c", "property": "band gap", "method": {"name": "HSE06, without phonons or spin–orbit coupling", "program": "dft", "known_error": "In our tests HSE06 and r²SCAN disagreed on which magnets are half-metals, as on Co₂MnSi and Co₂FeSi, and we have no test of one spin's gap against measurement."}, "notes": ["HSE06 exaggerates a metal's splitting of the spins, and can make a half-metal of one that really has no such gap, or no moments.", "The calculation keeps the crystal's symmetry, so it could miss a gap that needs orbitals or charges to order, or atoms to pair.", "The remaining notes are on the crystal's structure and ground state.", "r²SCAN can give a metal moments that are too large, or that the real one lacks, and can choose the wrong order.", "r²SCAN's large moments on Mn made several metals' volumes over 5% too large in our tests."], "caution": "The crystal's structure or ground state is in some doubt; see the notes after the results.", "values": {"band_gap_eV": 0.0, "gap_of_one_spin_eV": 1.69}, "structure": {"cell": {"a": 7.807, "b": 6.319, "c": 6.411, "beta": 127.32}, "sites": [["Mn", "4e", 0.2488, -0.0008, -0.0022], ["As", "4e", 0.3514, 0.6221, 0.1987], ["Se", "4e", 0.1613, 0.1102, 0.3234]], "relaxed_in": "r²SCAN", "starting_structure": "a calculated one from the Alexandria database"}, "ground_state": {"method": "r²SCAN", "program": "dft", "energy_above_hull_meV_per_atom": 175, "band_gap_eV": 0.0, "magnetic_order": "ferromagnetic"}, "notes_on_the_results": {"notes": ["It is a half-metal in HSE06: the minority spin has a gap of 1.69 eV, with the Fermi level about 0.7 eV above the gap's lower edge.", "In r²SCAN it is a half-metal too.", "The remaining notes are on the crystal's structure and ground state.", "The crystal's relaxation moved far from the starting structure.", "Another structure of this formula, one built by analogy with a form of NiAsSe, in space group P2_13, lies 9 meV per atom below the crystal."]}, "run_times": {"this_property": ["HSE06 single point with band energies, 2 runs (12 atoms, 72 k-points, bands at 10 k-points, spin-polarised): 98 s to 1.7 min each on 16 vCPUs (AMD EPYC).", "PBEsol+U single point, 2 runs (12 atoms, 12 k-points, spin-polarised): 8 s each on 4 vCPUs (AMD EPYC).", "PBEsol+U search for the lowest filling of the orbitals (12 atoms, 12 k-points, spin-polarised, light settings): 10 s on 4 vCPUs (AMD EPYC).", "Together these used 55 vCPU-minutes."]}}